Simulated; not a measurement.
{"formula": "ZnAs2", "space_group": "I4_122", "property": "electronic permittivity and Born charges", "method": {"name": "HSE06 perturbation theory, with the ions held, on the structure from r²SCAN", "program": "dft", "known_error": "In our tests of HSE06 on 19 crystals without moments, the electronic permittivity was typically 2% from the measured one, and at worst 35% too low."}, "notes": ["The indices and the reflectance, at normal incidence, hold well below the gap and above the vibrations, and the polarisability is by Clausius and Mossotti's relation. A single permittivity is a mean over directions, and the single index and the reflectance follow from the mean electronic permittivity. The principal indices are listed lowest first, and the birefringence is their spread.", "Tensors have x along a and y in the plane of a and b, and a Born tensor is that of the atom at its site's listed position, with a row for each direction of the field.", "The structure's stability wasn't tested in HSE06."], "caution": "Some of these results are doubtful; see the notes after them.", "structure": {"cell": {"a": 7.655, "c": 4.396}, "sites": [["Zn", "4a", 0, 0, 0], ["As", "8f", 0.4504, 0.25, 0.125]], "relaxed_in": "r²SCAN", "starting_structure": "a calculated one from the Alexandria database"}, "values": {"electronic_permittivity": 13.3, "refractive_index": 3.64, "principal_refractive_indices": [3.593, 3.593, 3.738], "birefringence": 0.145, "reflectance_below_the_gap": 0.324, "electronic_polarisability_Å3_per_formula_unit": 12.4, "electronic_permittivity_tensor": [[12.9, 0, 0], [0, 12.9, 0], [0, 0, 14.0]], "born_charges_e": [{"site": "Zn", "mean": 2.42, "tensor": [[2.19, 1.31, 0], [1.31, 2.19, 0], [0, 0, 2.87]]}, {"site": "As", "mean": -1.21, "tensor": [[-0.61, 0, 0], [0, -1.58, -0.87], [0, -0.89, -1.44]]}]}, "ground_state": {"method": "r²SCAN", "program": "dft", "energy_above_hull_meV_per_atom": 82, "magnetic_order": "none"}, "notes_on_the_results": {"notes": ["Those differ slightly, which adds to the error of any difference between the runs, and can by itself fail a check.", "The field's first k-mesh was too coarse, so HSE06's response is from a finer one.", "Where the gap without exact exchange is narrow or closed, as it is here, HSE06's electronic permittivity can be far off.", "The remaining notes are on the crystal's structure and ground state.", "The crystal lies 82 meV per atom above another structure of this formula, a measured one (COD 2106677) in space group P2_1/c.", "At its size, the gap in r²SCAN is typically 20 to 40% too narrow, by our tests, and can be under half the real one."]}, "run_times": {"this_property": ["HSE06 single point (6 atoms, 81 k-points): 11 s on 16 vCPUs (Intel Xeon).", "HSE06 DFPT permittivity and Born charges with their ground state (6 atoms, 81 k-points): 17 min on 16 vCPUs (Intel Xeon).", "r²SCAN DFPT permittivity and Born charges with their ground state (6 atoms, 81 k-points): 3.5 min on 4 vCPUs (Intel Xeon).", "r²SCAN DFPT permittivity and Born charges with their ground state (6 atoms, 160 k-points, 360-point k-mesh for the density and further k-points of its own for the field's response): 9.8 min on 4 vCPUs (Intel Xeon).", "HSE06 DFPT permittivity and Born charges with their ground state (6 atoms, 360 k-points, further k-points of its own for the field's response): 5.7 min on 32 vCPUs (Intel Xeon).", "Together these used 8.6 vCPU-hours."]}}